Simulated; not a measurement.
{"formula": "FeSb2O3Br2", "space_group": "P-1", "property": "electric field gradients and quadrupole couplings", "method": {"name": "r²SCAN+U+rVV10 (U = 2.5 eV on Fe)", "program": "dft", "known_error": "In our tests on 74 crystals, none a known magnet or with a U, 83 quadrupole couplings lay typically 10% from the measured ones, but small ones can be far off, and in four salts with nearly degenerate d orbitals Fe's Mössbauer splittings were mostly 1.6 to 3 times too large."}, "notes": ["The gradients are for atoms at rest. Vzz is the tensor's principal value of largest size. A coupling is the size of eQVzz/h, for the isotope's tabulated quadrupole moment Q (Stone, IAEA, INDC(NDS)-0833, 2021). A site's number counts its element's sites in the structure's order.", "Spin–orbit coupling is left out, which can move the gradients at and beside Sb. In our tests it moved some heavy elements' by next to nothing, and Bi's in Bi₂Se₃ by over half.", "The gradients are those of the magnetic state, whose order, uneven filling of the orbitals or slight distortion can give a site a gradient or an asymmetry that the structure's symmetry forbids. Where it makes a site's atoms differ, the largest is given. An NQR line leaves out the hyperfine field of that order, which would split it.", "The remaining notes are on the crystal's structure and ground state.", "In our tests on oxides, the gap in r²SCAN with a U missed measured ones by 0.5 eV on average, and was about as often too wide as too narrow.", "r²SCAN+U+rVV10 can choose the wrong magnetic order, or give one to a crystal that really has none."], "caution": "Some of these results are doubtful; see the notes after them.", "structure": {"cell": {"a": 5.359, "b": 8.002, "c": 7.822, "alpha": 89.14, "beta": 80.83, "gamma": 83.06}, "sites": [["Fe", "2i", 0.0198, 0.2873, 0.4789], ["Sb", "2i", 0.4016, 0.9761, 0.7002], ["Sb", "2i", 0.4321, 0.5284, 0.7094], ["O", "2i", 0.2721, 0.4644, 0.489], ["O", "2i", 0.2786, 0.7593, 0.6401], ["O", "2i", 0.2883, 0.0821, 0.4829], ["Br", "2i", 0.1545, 0.7784, 0.2046], ["Br", "2i", 0.2507, 0.292, 0.1282]], "relaxed_in": "r²SCAN+U+rVV10 (U = 2.5 eV on Fe)", "starting_structure": "a guess, made by putting other elements into another crystal's structure, and relaxing or resizing it with learned potentials"}, "values": {"sites": {"Fe": {"Vzz_1e21_V_per_m2": 16.3, "asymmetry": 0.32}, "Sb1": {"Vzz_1e21_V_per_m2": -38.4, "asymmetry": 0.14, "isotope": "121Sb", "quadrupole_coupling_size_MHz": 504, "highest_NQR_line_MHz": 151}, "Sb2": {"Vzz_1e21_V_per_m2": -32.6, "asymmetry": 0.06, "isotope": "121Sb", "quadrupole_coupling_size_MHz": 428, "highest_NQR_line_MHz": 128}, "O1": {"Vzz_1e21_V_per_m2": 6.03, "asymmetry": 0.95, "isotope": "17O", "quadrupole_coupling_size_MHz": 3.73, "highest_NQR_line_MHz": 0.995}, "O2": {"Vzz_1e21_V_per_m2": -9.18, "asymmetry": 0.63, "isotope": "17O", "quadrupole_coupling_size_MHz": 5.68, "highest_NQR_line_MHz": 1.6}, "O3": {"Vzz_1e21_V_per_m2": -7.77, "asymmetry": 0.78, "isotope": "17O", "quadrupole_coupling_size_MHz": 4.81, "highest_NQR_line_MHz": 1.32}, "Br1": {"Vzz_1e21_V_per_m2": -8.59, "asymmetry": 0.44, "Vzz_axis": "at 79° to its shortest bond (to Fe)", "isotope": "79Br", "quadrupole_coupling_size_MHz": 64.1, "highest_NQR_line_MHz": 33.1}, "Br2": {"Vzz_1e21_V_per_m2": 13.5, "asymmetry": 0.29, "Vzz_axis": "towards a neighbouring Sb", "isotope": "79Br", "quadrupole_coupling_size_MHz": 101, "highest_NQR_line_MHz": 51.0}}}, "ground_state": {"method": "r²SCAN+U+rVV10", "program": "dft", "energy_above_hull_meV_per_atom": 0, "magnetic_order": "antiferromagnetic"}, "notes_on_the_results": {"notes": ["By Löwdin's projections, Br1's p orbital along the axis of Vzz holds 1.90 electrons, and the two across it 1.83 each on average; Br2's p orbital along the axis of Vzz holds 1.71 electrons, and the two across it 1.86 each on average. These counts move charge from anions to cations, so they compare only between sites with like neighbours, and to about 0.03 electron. In our tests an imbalance of under 0.2 electron followed the gradient poorly.", "Where the asymmetry is near 1, Vzz's sign and axis say little.", "The remaining notes are on the crystal's structure and ground state.", "The electrons with a U may settle in several states, and this is the lowest that a search found in this cell."]}, "run_times": {"this_property": ["r²SCAN+U+rVV10 single point with electric field gradients (32 atoms, 72 k-points, spin-polarised): 1.8 min on 16 vCPUs (Intel Xeon).", "r²SCAN+U+rVV10 single point (32 atoms, 72 k-points, spin-polarised): 5.3 min on 16 vCPUs (Intel Xeon).", "Together these used 1.9 vCPU-hours."]}}